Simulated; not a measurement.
{"formula": "La2S3", "space_group": "Pnma", "property": "Bader charges", "method": {"name": "r²SCAN+rVV10, with Bader's analysis of the density", "program": "our DFT code", "known_error": "In our tests on over 100 crystals, our DFT code's and VASP's mean charges of an element differed by 0.01 e in the median, and by about 0.3 e at most, in perchlorates, where our DFT code's match a calculation with all the electrons."}, "notes": ["A Bader charge is not an oxidation state: in a salt it's usually smaller, and in an alloy it also counts how the atoms share the space.", "Our own script averages the atoms' charges, and gives any maximum of the density on a bond between two like atoms of a non-metal or metalloid to those atoms.", "The remaining notes are on the crystal's structure and ground state.", "The gap in r²SCAN+rVV10 is typically 20 to 30% too narrow, by our tests."], "caution": "The crystal's structure or ground state is in some doubt; see the notes after the results.", "values": {"mean_charges_e": {"La": 1.91, "S": -1.27}, "mean_basin_volumes_Å3": {"La": 20.7, "S": 27.8}}, "structure": {"cell": {"a": 7.588, "b": 4.15, "c": 15.844}, "sites": [["La", "4c", 0.145, 0.25, 0.2045], ["La", "4c", 0.2645, 0.25, 0.9558], ["S", "4c", 0.0103, 0.25, 0.3903], ["S", "4c", 0.1463, 0.25, 0.7802], ["S", "4c", 0.3714, 0.25, 0.567]], "relaxed_in": "r²SCAN+rVV10", "starting_structure": "a measured one from the Crystallography Open Database"}, "ground_state": {"method": "r²SCAN+rVV10", "program": "our DFT code", "energy_above_hull_meV_per_atom": 0, "magnetic_order": "none"}, "notes_on_the_results": {"notes": ["The remaining notes are on the crystal's structure and ground state.", "Learned potentials relaxed some other structures of this formula and put them higher, and DFT didn't calculate them, so one may still be lower."]}, "run_times": {"this_property": ["Our DFT code, r²SCAN+rVV10 single point with Bader charges (20 atoms, 80 k-points): 9 s on 16 vCPUs (AMD EPYC)."]}}